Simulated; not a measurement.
{"formula": "CaCuP4O12", "space_group": "C2/c", "property": "surface energy and band edges", "of": {"face": "(0 0 1)", "terminations": ["half a plane of O, with Ca at 0.76 Å, P at 1.27 Å, O at 1.37 Å, half a plane of O at 1.53 Å and 2 O at 2.23 Å beneath it as cut", "half a plane of O, with P at 1.27 Å, O at 1.37 Å, half a plane of O at 1.53 Å and 2 O at 2.23 Å beneath it as cut"]}, "method": {"name": "r²SCAN on a slab", "program": "dft"}, "notes": ["The cut isn't flat, but goes round some atoms.", "The cut breaks 5.7 Ca–O (2.24 to 2.37 Å) and 3.8 Cu–O (2.10 Å) bonds per nm², for the two new faces together.", "The slab's two sides differ, so its energy and stress are their means, and any pair of numbers is in the order of the terminations.", "The slab is bare and stoichiometric. A learned potential (PET-OMat) chose its cut.", "The remaining notes are on the crystal's structure and ground state.", "r²SCAN can choose the wrong magnetic order, or give one to a crystal that really has none."], "caution": "Some of these results are doubtful; see the notes after them.", "values": {"mean_surface_energy_J_per_m2": null, "ionisation_energy_eV": null, "electron_affinity_eV": null}, "structure": {"cell": {"a": 12.23, "b": 8.672, "c": 9.71, "beta": 117.7}, "sites": [["Ca", "4e", 0, 0.5538, 0.25], ["Cu", "4c", 0.25, 0.25, 0], ["P", "8f", 0.0063, 0.2182, 0.4704], ["P", "8f", 0.1917, -0.0027, 0.6909], ["O", "8f", 0.0436, 0.3594, 0.4194], ["O", "8f", 0.0488, 0.2327, 0.9206], ["O", "8f", 0.0872, 0.1201, 0.1791], ["O", "8f", 0.1235, 0.1056, 0.5427], ["O", "8f", 0.2146, 0.4074, 0.8391], ["O", "8f", 0.2417, 0.0825, 0.8388]], "relaxed_in": "r²SCAN", "starting_structure": "a calculated one from the Materials Project", "slab": {"atoms": 108, "thickness_A": 25.8, "surface_cell": {"a": 7.5, "b": 7.5, "gamma": 109.3}}}, "ground_state": {"method": "r²SCAN", "program": "dft", "energy_above_hull_meV_per_atom": 12, "magnetic_order": "antiferromagnetic"}, "notes_on_the_results": {"notes": ["As cut, the slab seems to have an electric field inside, from a polar cut or from charge that passes between its sides, and it wasn't relaxed. Another termination of this face needn't have one. Such a field tilts a slab's levels, and makes its energy depend on its thickness. So its figures are unreliable, and none is given as a value.", "The remaining notes are on the crystal's structure and ground state.", "Without a U, the gap in r²SCAN of a compound with moments on an open d shell can be several times too narrow."], "on_the_method": {"known_error": "None applies, since it gives no value."}}, "run_times": {"this_property": ["The learned potential PET-OMat, first guess at the structure, which DFT may not use (36 atoms): 14 s on 4 vCPUs (AMD EPYC).", "The learned potential PET-OMat, screening and relaxations of candidate slabs, 5 runs: from 2.9 min (at most 96 atoms, 1 face) to 19 min (at most 200 atoms, 10 faces) on 16 vCPUs (AMD EPYC), summing to 35 min.", "r²SCAN single point, 24 runs (spin-polarised): from 16 s (36 atoms, 36 k-points) to 19 min (108 atoms, 48 k-points, cell with vacuum) on 16 vCPUs (AMD EPYC), summing to 89 min.", "r²SCAN single point (180 atoms, 32 k-points, spin-polarised, cell with vacuum): 37 min on 32 vCPUs (Intel Xeon).", "r²SCAN relaxation in a fixed cell, 4 runs (spin-polarised, cell with vacuum): from 2.4 min (72 atoms, 9 k-points, 13 steps) to 3.4 min (108 atoms, 9 k-points, 8 steps) on 16 vCPUs (AMD EPYC), summing to 12 min.", "r²SCAN single point with band energies, 3 runs (spin-polarised): from 14 s (36 atoms, 18 k-points, bands at 1 k-point) to 5.3 min (108 atoms, 16 k-points, bands at 20 k-points, cell with vacuum) on 16 vCPUs (AMD EPYC), summing to 9.3 min.", "HSE06 single point with band energies (36 atoms, 18 k-points, bands at 4 k-points, spin-polarised): 93 s on 16 vCPUs (AMD EPYC).", "HSE06 single point, 2 runs (72 atoms, spin-polarised, cell with vacuum): 6.3 min (9 k-points) and 7.2 min (6 k-points) on 16 vCPUs (AMD EPYC).", "Together these used 62 vCPU-hours.", "These runs were for 6 cuts of its faces together."]}}